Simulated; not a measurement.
{"formula": "TlAlGeS3", "space_group": "P2_1/m", "property": "point defect", "of": {"defect": "Tl vacancy"}, "method": {"name": "r²SCAN supercell at one k-point, searched from several starting structures in PBEsol, corrected for its size, and set against HSE06's band edges", "program": "VASP 6.6.1, with our DFT code for the band edges and the permittivity, and pydefect 0.10.1 for the correction"}, "notes": ["Charges from +1 to −1 were calculated, in a supercell of 48 atoms whose images lie 10.5 Å apart. There, at one mean-value k-point, away from Γ, VASP relaxed six defect structures with PBEsol, and then, with r²SCAN, the best at each charge that the defect held. A relaxation stops, often at its first step in the second functional, once it is predicted to gain under 4 meV more in the first or 8 meV in the second, and that gain is counted. One that runs out of steps may have up to 50 meV left. The size correction (after Kumagai and Oba) uses a static permittivity of 14 to 29 by axis.", "The remaining notes are on the crystal's structure and ground state.", "With spin–orbit coupling a gap in r²SCAN is usually too narrow, so it needn't be nearer the real one than the gap without."], "caution": "Some of these results are doubtful; see the notes after them.", "values": {"host_band_gap_eV": 1.11, "stable_charges": [0, -1], "transition_levels": [{"charges": "0/-1", "above_valence_band_eV": 0.01, "below_conduction_band_eV": 1.1, "kind": "shallow acceptor"}], "formation_energy_with_fermi_level_at_valence_band_top_eV": {"0": -0.1, "-1": -0.09}, "formation_energy_with_fermi_level_in_mid_gap_eV": -0.64, "growth_for_these_energies": {"favours_the_defect": "most", "chemical_potentials_from_elements_at_0_K_eV": {"Tl": -0.7}, "in_equilibrium_with": ["the phases into which the crystal would decompose, in its place", "elemental Ge", "solid Tl₃Al₇S₁₂ from the Materials Project", "solid TlAlS₂ from the Materials Project", "solid Tl₂Ge₂S₅ from the Materials Project"]}}, "structure": {"cell": {"a": 8.073, "b": 3.593, "c": 10.081, "beta": 110.19}, "sites": [["Tl", "2e", 0.2228, 0.25, 0.2556], ["Al", "2e", 0.6257, 0.25, 0.1481], ["Ge", "2e", 0.1456, 0.25, 0.5592], ["S", "2e", 0.152, 0.25, 0.7917], ["S", "2e", 0.5937, 0.25, 0.9055], ["S", "2e", 0.6422, 0.25, 0.3962]], "relaxed_in": "r²SCAN", "starting_structure": "a calculated one from the Open Quantum Materials Database"}, "ground_state": {"method": "r²SCAN", "program": "our DFT code", "energy_above_hull_meV_per_atom": 59, "magnetic_order": "none"}, "notes_on_the_results": {"notes": ["Aligned by the mean electrostatic potential, HSE06's valence-band top lies 0.13 eV below r²SCAN's, and its conduction-band bottom 0.08 eV above r²SCAN's, whose gap is 0.90 eV with the supercell's settings. These values leave out spin–orbit coupling, which narrows the ground state's gap by 0.20 eV. Unless it is said below, a deep level stays put while those edges move, so its depth changes by that edge's shift.", "The level (0/−1) is shallow: no deeper state of its hole was found by a search that began in PBEsol, and a hydrogen-like model with a calculated band mass of 0.47 free-electron masses binds it by roughly 0.014 eV.", "At a charge of −1, its 7 nearest S (at first 3.12 to 3.75 Å away) move by under 0.05 Å on average, its nearest Ge (at first 3.33 Å away) moves about 0.05 Å inwards, its 2 nearest Tl (at first 3.59 Å away) move about 0.25 Å inwards, and its nearest Al (at first 3.77 Å away) moves by under 0.05 Å on average.", "These energies put the crystal 59 meV per atom above its competing phases of other formulas, so it is taken as level with them, which narrows the chemical potentials' range or fixes them.", "No growth is in equilibrium with so unstable a crystal. Its own atoms' chemical potentials are on average 0.06 eV higher than those that are used, and one element's may be many times that, which would shift the formation energies, but not the levels.", "The remaining notes are on the crystal's structure and ground state.", "Without spin–orbit coupling, a narrow gap in r²SCAN of a compound of Sb, Te, Hg or Tl can be too wide as well as too narrow."], "on_the_method": {"known_error": "This sort of defect wasn't checked systematically, but donors' levels deeper than 0.1 eV were 0.4 eV from measured ones on average, and anion vacancies' 0.6 eV; formation energies were 0.5 eV off for Schottky and Frenkel pairs, nearly all in halides, and a like calculation of neutral oxygen vacancies was 0.8 eV off."}}, "run_times": {"this_property": ["Our DFT code, r²SCAN single point, 2 runs (12 atoms): 10 s (40 k-points) and 19 s (144 k-points) on 4 vCPUs (Intel Xeon).", "Our DFT code, HSE06 single point with band energies (12 atoms, 70 k-points, bands at 5 k-points): 5.9 min on 16 vCPUs (Intel Xeon).", "Our DFT code, r²SCAN single point with band energies (12 atoms, 70 k-points, bands at 4 k-points): 11 s on 4 vCPUs (Intel Xeon).", "Our DFT code, r²SCAN DFPT Γ-point phonons, permittivity and Born charges with their ground state (12 atoms, 72 k-points, further k-points of its own for the field's response): 58 s on 16 vCPUs (AMD EPYC).", "Our DFT code, r²SCAN DFPT Γ-point phonons with their ground state (12 atoms, 336 k-points): 74 s on 16 vCPUs (Intel Xeon).", "pydefect, finite-size charge corrections, 5 runs: 2 s each on 4 vCPUs (AMD EPYC), summing to 10 s.", "Its runs, timed or not, include those on the perfect crystal, and any on an element, but not those behind its hull of competing phases."]}}